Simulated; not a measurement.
{"material": "Hf0.5Zr0.5O2 with Al on 12.5% of the cation sites and Ta on 12.5% of the cation sites, stress-free", "series": ["Hf0.5Zr0.5O2 with n Al on cation sites and n Ta on cation sites, in a cell of 32 formula units, stress-free: the number n changes", "Fluorite oxides with 4 Al on cation sites and 4 Ta on cation sites, in a cell of 32 formula units, stress-free: the host changes", "Hf0.5Zr0.5O2 with 4 X on cation sites and 4 Ta on cation sites, in a cell of 32 formula units, stress-free: the element X changes"], "method": "Plane-wave PAW DFT in our DFT code, with static nuclei, in a neutral periodic cell of 32 formula units, Hf12Zr12Al4Ta4O64. Structures were searched with the learned potential PET-MAD, which also proposed the steps, and relaxed on r²SCAN+rVV10's forces at the k-point (¼, ¼, ¼). Values in r²SCAN, PBEsol and LDA are each relaxed again in that functional, on its own lattice, and HSE06's are single points on the r²SCAN+rVV10 structures. Energies, gaps and charges are taken on four k-points that include Γ, after a search for lower electronic states, which also tries spin in the main method, and in the others if the gap is narrow. A gap is between the last filled and the first empty level there, a defect's included. The smooth cutoff is centred at 570 eV, or 510 eV in HSE06. The cell's edges are free and its angles held. The polar phase's long axis is a, its polar and spacer layers alternate along b, and its polar axis is c. Space groups are those of the pure oxides. The starting state was tested for a plateau by relaxing its atoms further, towards 0.001 eV/Å, and then its cell if they moved, and any fall of over 0.5 meV per formula unit was kept. The reversed states and any minimum on a route weren't tested so. The cations are in one fixed quasi-random arrangement. Coordinations are Hoppe's effective ones, with their weighted bond lengths. The dopants' and vacancies' sites aren't searched again in the reversed state, so it can differ in energy. Uniform reversal is a climbing elastic band on which the rows of anions along c are held in step, as is the ions' net shift along a and b. The atoms are otherwise free. A barrier is its top over the starting state. That top wasn't tested for a second unstable direction, so a lower way may lie beside it. The polarisation is half the charge that a reversal moves along c, by Berry phases. Those phases, and the images' and the reversed state's energies, are at (¼, ¼, ¼). The steepest slope is the field along c at which the band's own path would run downhill throughout. Nothing is relaxed in a field, so it only estimates the intrinsic coercive field. Real films switch by nuclei and moving walls, at lower fields. The free path holds no atoms, and its barrier depends on the cell's size. It was searched with PET-MAD, on which its way between the saddles rests. The other methods have only the saddle that is highest in the main one.", "known_errors": ["The checks against measurements give mean differences, for r²SCAN+rVV10 unless another method is named. Our marks were set beforehand. A value's is in brackets, and changes between compositions or stresses have to be within 50% of their size, with 80% going the right way.", "The polarisation by the tetragonal route, against spontaneous ones inferred from Y-doped HfO2 films: 12% off on 3 values (mark 20%). This met our marks.", "That polarisation, against √3 times the remanent one of (111) HfO2 films with Ce, Y or Zr: 2.1 times as large on 5 values (mark 20%); the changes are 46% off; 2 of 2 go the right way. This missed our marks. A remanent value counts only the part of a film that is polar and switches.", "The steepest slope of a uniform reversal's energy against its polarisation, on the route where it's least, against the coercive fields along c of (111) HfO2 films with Ce, Y or Zr: 7.7 times as large on 5 values (mark 50%). This missed our marks. Films switch by nuclei and moving walls.", "Barriers have no measured values. Other dopants weren't checked, nor the effects of vacancies or strain.", "VASP's r²SCAN+rVV10 differs by 4% on 22 barriers (of 74 meV per formula unit on average).", "In undoped crystals, on 24 barriers (of 106 meV per formula unit on average), the differences from the RPA are 5% for r²SCAN+rVV10, 7% for r²SCAN, 5% for PBEsol, 9% for LDA and 12% for HSE06.", "The free path is searched twice, the second time harder, and the lower sound one is kept. ", "Our DFT code warns that the Berry phases' mesh is coarse, but 2×2×4 k-points changed 15 polarisations by 0.3% at most.", "Another quasi-random arrangement of the dopants changed 48 uniform barriers by 11% on average, and 37 meV per formula unit at most."], "doubts": ["Some of these results are doubtful; see the notes after them."], "starting_state": {"r²SCAN+rVV10": {"a_b_c_A": [5.286, 4.956, 5.024], "volume_per_cation_site_A3": 32.9, "by_element": {"Al": {"coordination": 5.4, "bond_A": 1.931, "bader_charge_e": 2.6}, "Hf": {"coordination": 6.4, "bond_A": 2.112, "bader_charge_e": 2.73}, "Zr": {"coordination": 6.3, "bond_A": 2.123, "bader_charge_e": 2.69}, "Ta": {"coordination": 6.1, "bond_A": 2.016, "bader_charge_e": 3.03}, "O": {"coordination": 3.1, "bond_A": 2.077, "bader_charge_e": -1.37}}, "mean_anion_shifts_from_fluorite_A": {"tetragonal_along_a": 0.411, "polar_along_c": 0.215, "antipolar_along_c": 0.279}}, "gap_eV": {"r²SCAN+rVV10": 4.09, "HSE06": 5.24}}, "uniform_reversal": {"by the tetragonal structure": {"motion": "The threefold oxygens go back through their fluorite sites, and the same layers end polar.", "no_band_to_a_reversed_state": "In r²SCAN+rVV10 the reversed state relaxed to a structure nearer to the Pbcn phase. It ended 0.34 Å rms from the pure Pbcn phase, with 2 atoms over 0.7 Å from its sites, and 48% of the way to the polar phase.", "r²SCAN+rVV10": {"tetragonal_minimum": "a distorted one, in which only 33% of the Hf and Zr that could have eight bonds keep them", "anions'_mean_travel_against_the_cations_A": 0.198, "effective_charge_of_an_anion_over_that_travel_e": -1.95, "images": {"charge_switched_uC_per_cm2": [0.0, 6.6, 12.2, 15.8, 24.5, 33.1, 37.6], "energy_meV_per_formula_unit": [0.0, 7.7, 24.0, 28.8, 15.3, 0.8, -6.8], "largest_force_left_eV_per_A": 0.06}}, "top": {"r²SCAN+rVV10": {"a_b_c_A": [5.258, 4.997, 5.009], "volume_per_cation_site_A3": 32.9, "by_element": {"Al": {"coordination": 4.7, "bond_A": 1.897, "bader_charge_e": 2.6}, "Hf": {"coordination": 6.0, "bond_A": 2.098, "bader_charge_e": 2.73}, "Zr": {"coordination": 6.2, "bond_A": 2.118, "bader_charge_e": 2.69}, "Ta": {"coordination": 5.8, "bond_A": 2.007, "bader_charge_e": 3.03}, "O": {"coordination": 2.9, "bond_A": 2.064, "bader_charge_e": -1.37}}, "mean_anion_shifts_from_fluorite_A": {"tetragonal_along_a": 0.389, "polar_along_c": 0.129, "antipolar_along_c": 0.164}}, "gap_eV": {"r²SCAN+rVV10": 4.05, "HSE06": 5.18}}}, "with the layers changing roles": {"motion": "The spacer layers turn polar as the polar ones turn into spacers. Halfway is the Pbcn structure, or the tetragonal one where the antipolar shift vanishes.", "barrier_meV_per_formula_unit": {"r²SCAN+rVV10": 21.2, "r²SCAN": 8.0, "PBEsol": 25.3}, "HSE06_along_the_band": {"about": "The r²SCAN+rVV10 top is image 9, where the start is 0. HSE06 was run on each inner image whose r²SCAN+rVV10 energy over the start is positive and exceeds 80% of HSE06's at that top, and its highest counts as its top. Its own path wasn't relaxed.", "energy_by_image_meV_per_formula_unit": {"1": -2.1, "2": -3.0, "3": -9.9, "4": -20.7, "5": -29.6, "6": -34.1, "7": -29.3, "8": -17.5, "9": -3.3, "10": 1.7, "11": 2.6, "the band's end": 5.3}}, "polarisation_uC_per_cm2": {"r²SCAN+rVV10": 36.8, "r²SCAN": 27.6, "PBEsol": 38.7, "LDA": 46.2}, "steepest_slope_as_a_field_there_and_back_MV_per_cm": {"r²SCAN+rVV10": [5.6, 5.0], "r²SCAN": [8.8, 5.0], "PBEsol": [6.1, 5.6]}, "reversed_state's_energy_meV_per_formula_unit": {"r²SCAN+rVV10": 7.2, "r²SCAN": 5.3, "PBEsol": 8.3, "LDA": 10.7}, "no_field": "In LDA the band takes another way, or is too irregular for one.", "antipolar_shift_near_halfway_A": {"r²SCAN+rVV10": 0.36, "r²SCAN": 0.37, "PBEsol": 0.36, "LDA": -0.01}, "r²SCAN+rVV10": {"anions'_mean_travel_against_the_cations_A": 0.394, "effective_charge_of_an_anion_over_that_travel_e": -1.92, "images": {"charge_switched_uC_per_cm2": [0.0, 8.7, 17.3, 25.1, 31.6, 36.3, 37.6, 40.4, 45.3, 52.4, 58.2, 65.6, 73.7], "energy_meV_per_formula_unit": [0.0, 5.2, 13.1, 16.0, 13.8, 10.9, 11.1, 11.3, 16.8, 21.4, 19.1, 12.0, 7.2], "largest_force_left_eV_per_A": 0.03}}, "top": {"r²SCAN+rVV10": {"a_b_c_A": [5.478, 4.93, 5.059], "volume_per_cation_site_A3": 34.15, "by_element": {"Al": {"coordination": 5.6, "bond_A": 1.94, "bader_charge_e": 2.6}, "Hf": {"coordination": 5.7, "bond_A": 2.075, "bader_charge_e": 2.73}, "Zr": {"coordination": 5.7, "bond_A": 2.095, "bader_charge_e": 2.69}, "Ta": {"coordination": 5.6, "bond_A": 1.983, "bader_charge_e": 3.04}, "O": {"coordination": 2.8, "bond_A": 2.049, "bader_charge_e": -1.37}}, "mean_anion_shifts_from_fluorite_A": {"tetragonal_along_a": 0.502, "polar_along_c": -0.071, "antipolar_along_c": 0.317}}, "gap_eV": {"r²SCAN+rVV10": 4.33, "HSE06": 5.47}}}, "across the cation planes": {"motion": "The threefold oxygens go on through a plane of cations, by the Pbcm structure. That moves charge the opposite way to the other two routes.", "barrier_meV_per_formula_unit": {"r²SCAN+rVV10": 151.3, "PBEsol": 142.7, "LDA": 130.5, "HSE06": 188.5}, "polarisation_uC_per_cm2": {"r²SCAN+rVV10": 83.3, "PBEsol": 80.6, "LDA": 77.4}, "steepest_slope_as_a_field_there_and_back_MV_per_cm": {"r²SCAN+rVV10": [17.4, 18.2], "PBEsol": [15.4, 16.4], "LDA": [14.7, 15.4]}, "reversed_state's_energy_meV_per_formula_unit": {"r²SCAN+rVV10": 3.2, "PBEsol": 2.8, "LDA": 3.1}, "r²SCAN+rVV10": {"anions'_mean_travel_against_the_cations_A": 0.848, "effective_charge_of_an_anion_over_that_travel_e": -2.02, "images": {"charge_switched_uC_per_cm2": [0.0, 9.6, 20.3, 34.1, 48.6, 65.7, 80.6, 102.2, 119.2, 134.0, 146.3, 157.4, 166.6], "energy_meV_per_formula_unit": [0.0, 11.3, 44.8, 91.1, 123.2, 144.6, 151.2, 137.0, 111.7, 78.9, 39.7, 9.2, 3.2], "largest_force_left_eV_per_A": 0.05}}, "top": {"r²SCAN+rVV10": {"a_b_c_A": [5.197, 4.901, 4.975], "volume_per_cation_site_A3": 31.68, "by_element": {"Al": {"coordination": 5.1, "bond_A": 1.933, "bader_charge_e": 2.6}, "Hf": {"coordination": 6.4, "bond_A": 2.12, "bader_charge_e": 2.72}, "Zr": {"coordination": 6.2, "bond_A": 2.126, "bader_charge_e": 2.67}, "Ta": {"coordination": 5.9, "bond_A": 2.012, "bader_charge_e": 3.01}, "O": {"coordination": 3.0, "bond_A": 2.071, "bader_charge_e": -1.36}}, "mean_anion_shifts_from_fluorite_A": {"tetragonal_along_a": 0.358, "polar_along_c": 0.618, "antipolar_along_c": 0.615}}, "gap_eV": {"r²SCAN+rVV10": 3.8, "HSE06": 4.93}}}}, "easiest_uniform_route": {"r²SCAN+rVV10": "with the layers changing roles", "PBEsol": "with the layers changing roles"}, "lowest_free_path_found": {"search": "PET-MAD relaxed 8 paths, towards 2 reversed states. The one that was kept, by its r²SCAN+rVV10 top, began as the route with the layers changing roles, taken as a moving front. It has 1 high summit in PET-MAD, of which r²SCAN+rVV10 refined 1.", "barrier_meV_per_formula_unit": {"r²SCAN+rVV10": 19.3, "r²SCAN": 6.9, "PBEsol": 23.4}, "PET-MAD": {"deepest_well_on_the_way_under_both_polar_states_meV_per_formula_unit": 13}, "r²SCAN+rVV10": {"barrier_eV_per_cell": 0.62, "barrier_over_the_lowest_uniform_one": 0.91, "rows_of_oxygen_at_the_top": {"under a fifth of the way": 0, "on their way": 11, "over four fifths of the way": 5}}, "top": {"r²SCAN+rVV10": {"a_b_c_A": [5.47, 4.934, 5.058], "volume_per_cation_site_A3": 34.12, "by_element": {"Al": {"coordination": 5.6, "bond_A": 1.938, "bader_charge_e": 2.6}, "Hf": {"coordination": 5.7, "bond_A": 2.077, "bader_charge_e": 2.73}, "Zr": {"coordination": 5.7, "bond_A": 2.096, "bader_charge_e": 2.69}, "Ta": {"coordination": 5.6, "bond_A": 1.982, "bader_charge_e": 3.04}, "O": {"coordination": 2.8, "bond_A": 2.049, "bader_charge_e": -1.37}}, "mean_anion_shifts_from_fluorite_A": {"tetragonal_along_a": 0.499, "polar_along_c": -0.071, "antipolar_along_c": 0.312}}, "gap_eV": {"r²SCAN+rVV10": 4.33, "HSE06": 5.47}}}, "changes": {"from": "Hf0.5Zr0.5O2, stress-free", "the barrier to uniform reversal with the layers changing roles, in meV per formula unit": {"methods_agree_on_the_sign": "yes among these, but there is no value in LDA"}, "the barrier to uniform reversal across the cation planes, in meV per formula unit": {"r²SCAN+rVV10": 3.1, "PBEsol": -9.7, "LDA": -17.8, "HSE06": 7.0, "methods_agree_on_the_sign": "no among these, but there is no value in r²SCAN"}, "the barrier on the lowest free path found, in meV per formula unit": {"r²SCAN+rVV10": -37.5, "r²SCAN": -54.5, "PBEsol": -32.9, "methods_agree_on_the_sign": "yes among these, but there is no value in LDA", "note": "The two paths lead to different reversed states, by different routes, which the methods can rank differently."}, "the polarisation that reverses across the cation planes, in μC/cm²": {"r²SCAN+rVV10": 16.0, "PBEsol": 13.6, "LDA": 10.7, "methods_agree_on_the_sign": "yes among these, but there is no value in r²SCAN"}}, "r²SCAN+rVV10_structure_at_the_top_with_the_layers_changing_roles": {"cell_A": [[10.955, 0.0, 0.0], [0.0, 9.86, 0.0], [0.0, 0.0, 10.118]], "fractional_positions": {"Al": "0.0344 0.9999 0.0114; 0.4687 0.2562 0.2800; 0.5427 0.4886 0.5101; 0.7891 0.7592 0.0149", "Hf": "0.0224 0.9957 0.5223; 0.9789 0.2479 0.7731; 0.0189 0.5008 0.5159; 0.9690 0.7635 0.2574; 0.2865 0.2567 0.5157; 0.2661 0.7543 0.5185; 0.4783 0.2609 0.7761; 0.5267 0.4986 0.0299; 0.4756 0.7507 0.2738; 0.7226 0.9863 0.7869; 0.7757 0.2442 0.0150; 0.7740 0.2465 0.5155", "Zr": "0.9772 0.2374 0.2608; 0.0149 0.4958 0.0208; 0.9815 0.7665 0.7807; 0.2277 0.9971 0.2677; 0.2348 0.0041 0.7691; 0.2735 0.2576 0.0350; 0.2194 0.4900 0.7692; 0.2721 0.7531 0.0084; 0.5097 0.0011 0.0237; 0.5229 0.0082 0.5130; 0.7197 0.9940 0.2642; 0.7737 0.7563 0.5238", "Ta": "0.2188 0.5044 0.2688; 0.4734 0.7381 0.7525; 0.7192 0.5015 0.2648; 0.7228 0.5005 0.7666", "O": "0.1674 0.1104 0.1068; 0.0794 0.1092 0.3632; 0.1776 0.1094 0.6057; 0.0714 0.0986 0.8568; 0.0918 0.3775 0.1697; 0.1760 0.3910 0.4175; 0.0798 0.3782 0.6636; 0.1525 0.3655 0.9150; 0.1754 0.6079 0.1091; 0.0672 0.6060 0.3445; 0.1755 0.6031 0.6021; 0.0736 0.6091 0.8617; 0.0739 0.8906 0.1570; 0.1514 0.8676 0.4070; 0.0988 0.8689 0.6590; 0.1557 0.8767 0.9115; 0.4306 0.1604 0.1217; 0.3308 0.1482 0.3524; 0.4200 0.1342 0.6238; 0.3320 0.1383 0.8778; 0.3359 0.3876 0.1870; 0.4385 0.3641 0.4319; 0.3325 0.3630 0.6789; 0.4086 0.3830 0.9251; 0.4255 0.6463 0.1057; 0.3157 0.6412 0.3502; 0.4352 0.6338 0.5964; 0.3245 0.6436 0.8435; 0.3368 0.8845 0.1467; 0.3986 0.8799 0.4085; 0.3422 0.8651 0.6627; 0.4158 0.8662 0.8982; 0.6724 0.1076 0.1020; 0.5734 0.1281 0.3608; 0.6752 0.1029 0.6097; 0.5757 0.1068 0.8586; 0.5800 0.3796 0.1858; 0.6808 0.3987 0.4259; 0.5801 0.3903 0.6665; 0.6596 0.3806 0.9116; 0.6792 0.6123 0.1094; 0.5717 0.6026 0.3608; 0.6759 0.6048 0.6115; 0.5673 0.6090 0.8507; 0.5694 0.8906 0.1794; 0.6514 0.8727 0.4189; 0.5886 0.8649 0.6752; 0.6705 0.8693 0.9391; 0.9270 0.1340 0.0906; 0.8242 0.1413 0.3506; 0.9271 0.1487 0.6031; 0.8206 0.1476 0.8462; 0.8325 0.3808 0.1664; 0.9242 0.3613 0.4164; 0.8281 0.3829 0.6680; 0.9052 0.3774 0.9118; 0.9210 0.6516 0.0908; 0.8201 0.6326 0.3536; 0.9270 0.6494 0.6065; 0.8103 0.6446 0.8534; 0.8144 0.8524 0.1702; 0.9038 0.8789 0.4123; 0.8448 0.8835 0.6678; 0.9130 0.8817 0.9300"}}, "notes_on_the_results": {"doubts": ["On the route with the layers changing roles none of HSE06's inner points lies above the end, so it's given no barrier.", "In LDA the band with the layers changing roles settled on another way than in r²SCAN+rVV10, so its top (36.6 meV per formula unit) isn't counted as this route's barrier.", "In r²SCAN, the reversed state of the route across the cation planes relaxed to a structure nearer to the Pbcn phase. It ended 0.30 Å rms from the pure Pbcn phase, with 1 atom over 0.7 Å from its sites, and 37% of the way to the polar phase.", "In LDA no saddle was found near the free path's top, so it has no value there.", "The structure found as the free path's top lies no higher than an end of its path in HSE06 (-4.3 meV per formula unit), so it's no top there, and isn't given as a barrier.", "The free path's top lies at 0.31 eV a cell in PET-MAD and 0.62 in r²SCAN+rVV10, where an atom has moved 0.17 Å from the path. So the search is a poor guide here, and it wasn't tested that this saddle still joins the two states."]}, "run_times": ["tighter r²SCAN+rVV10 relaxations of the phases in our DFT code, 14 runs (96 atoms): 48 to 427 s each on 8 vCPUs (AMD EPYC, Intel Xeon).", "one route's r²SCAN+rVV10 relaxations and elastic bands in our DFT code, with starts and steps from PET-MAD, 3 runs (96 atoms): 693 to 1,202 s each on 8 vCPUs (AMD EPYC, Intel Xeon).", "a search for paths with PET-MAD, and its r²SCAN+rVV10 saddles in our DFT code, 2 runs (96 atoms): 1,190 to 1,249 s each on 16 vCPUs (Intel Xeon).", "r²SCAN+rVV10 single points in our DFT code, with a search for lower electronic states and Bader charges (96 atoms): 1,128 s on 16 vCPUs (AMD EPYC).", "the phases, bands and saddle relaxed again in r²SCAN, in our DFT code, with steps from PET-MAD (96 atoms): 1,085 s on 8 vCPUs (AMD EPYC).", "tighter r²SCAN relaxations of the phases in our DFT code (96 atoms): 1,032 s on 8 vCPUs (Intel Xeon).", "r²SCAN single points in our DFT code, with a search for lower electronic states (96 atoms): 752 s on 16 vCPUs (Intel Xeon Platinum 8488C).", "the phases, bands and saddle relaxed again in PBEsol, in our DFT code, with steps from PET-MAD (96 atoms): 1,172 s on 8 vCPUs (AMD EPYC).", "tighter PBEsol relaxations of the phases in our DFT code (96 atoms): 1,088 s on 8 vCPUs (Intel Xeon).", "PBEsol single points in our DFT code, with a search for lower electronic states (96 atoms): 172 s on 16 vCPUs (Intel Xeon Platinum 8488C).", "the phases, bands and saddle relaxed again in LDA, in our DFT code, with steps from PET-MAD (96 atoms): 2,216 s on 8 vCPUs (AMD EPYC).", "tighter LDA relaxations of the phases in our DFT code (96 atoms): 231 s on 8 vCPUs (Intel Xeon).", "LDA single points in our DFT code, with a search for lower electronic states (96 atoms): 159 s on 16 vCPUs (Intel Xeon).", "HSE06 single points in our DFT code, with a search for lower electronic states, 3 runs (96 atoms): 23 to 115 s each on one H100.", "r²SCAN+rVV10 single points in our DFT code, with a search for lower electronic states and Berry phases (96 atoms): 891 s on 16 vCPUs (AMD EPYC).", "r²SCAN single points in our DFT code, with a search for lower electronic states and Berry phases (96 atoms): 623 s on 16 vCPUs (Intel Xeon Platinum 8488C).", "PBEsol single points in our DFT code, with a search for lower electronic states and Berry phases (96 atoms): 334 s on 16 vCPUs (AMD EPYC 9755).", "LDA single points in our DFT code, with a search for lower electronic states and Berry phases (96 atoms): 542 s on 16 vCPUs (Intel Xeon).", "r²SCAN+rVV10 single points in our DFT code, with a search for lower electronic states, 2 runs (96 atoms): 110 to 195 s each on 16 vCPUs (AMD EPYC, Intel Xeon)."]}